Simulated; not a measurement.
{"material": "amorphous Al₇₈B₁₀Li₇Si₅ oxide", "nominal_atomic_percent": {"Al": 31.77, "B": 4.07, "Li": 2.85, "O": 59.27, "Si": 2.04}, "how_its_cells_were_made": "The learned potential PET-MAD-S 1.6 cooled 6 melts of about 99 atoms (starting temperature 3300 to 3700 K) at 90 to 100 K/ps, with its pressure corrected to DFT's, to 45% of their starting temperature, and then to 300 K in a few ps. VASP, in r²SCAN+rVV10 without spin, then relaxed each glass's atoms and volume at 0 K. Springs kept the hot anions from pairing. So fast a quench leaves more disorder than a real glass has, and the composition may really crystallise or unmix.", "cell": "Number 6 of 6. One cell's values scatter about the glass's.", "atoms_in_the_cell": {"Al": 31, "B": 4, "Li": 3, "O": 58, "Si": 2}, "structure": {"method": "A learned potential's quench, last relaxed in r²SCAN+rVV10 by our DFT code.", "cubic_cell_side_angstrom": 10.38, "positions_angstrom": {"Al": [[1.53, 0.28, 0.88], [2.97, 3.02, 4.77], [0.31, 1.63, 3.2], [7.31, 0.35, 7.57], [5.73, 2.34, 5.98], [8.79, 3.14, 7.24], [3.87, 0.47, 6.68], [8.01, 1.33, 4.8], [5.01, 9.66, 1.48], [4.21, 1.9, 1.13], [7.48, 8.78, 10.15], [8.6, 6.04, 6.01], [4.14, 7.19, 3.17], [8.0, 8.84, 5.1], [9.04, 6.73, 0.85], [1.58, 6.44, 2.68], [0.95, 4.59, 6.49], [0.52, 4.88, 9.38], [3.02, 7.79, 0.32], [10.37, 8.85, 3.35], [5.72, 6.55, 0.78], [9.6, 4.78, 3.07], [8.09, 2.79, 1.94], [5.01, 4.39, 2.43], [1.29, 0.18, 8.1], [6.34, 5.03, 7.33], [9.56, 1.93, 9.55], [0.28, 8.24, 9.72], [2.51, 8.32, 5.26], [4.17, 5.12, 5.61], [0.24, 7.83, 6.55]], "B": [[5.43, 3.86, 9.91], [0.44, 1.82, 5.64], [6.23, 1.7, 3.08], [5.93, 7.18, 5.37]], "Li": [[5.1, 9.78, 4.35], [8.13, 10.12, 2.03], [4.58, 1.03, 8.99]], "O": [[7.77, 10.35, 5.91], [10.27, 6.47, 9.87], [3.86, 2.01, 5.84], [7.23, 9.36, 8.58], [8.84, 5.49, 4.39], [9.52, 3.03, 2.97], [4.71, 6.7, 4.92], [10.33, 3.16, 6.19], [5.96, 1.47, 4.45], [4.15, 4.17, 3.99], [6.36, 8.33, 4.83], [9.81, 1.22, 4.75], [8.87, 7.83, 6.18], [4.2, 5.84, 7.33], [2.52, 7.1, 3.99], [8.85, 5.12, 1.54], [9.2, 8.58, 0.29], [4.75, 8.05, 0.39], [8.69, 9.12, 3.55], [0.78, 8.7, 4.99], [6.67, 9.68, 1.0], [8.6, 1.98, 0.55], [1.28, 2.11, 1.69], [10.37, 6.03, 6.48], [0.59, 10.32, 2.46], [5.44, 6.15, 2.5], [2.96, 6.64, 1.65], [3.45, 3.35, 1.83], [4.96, 2.57, 10.09], [0.45, 8.89, 8.07], [4.37, 8.87, 2.88], [5.24, 4.81, 0.55], [7.59, 2.55, 5.99], [6.1, 4.25, 8.83], [5.48, 4.06, 6.17], [0.63, 0.82, 9.69], [0.08, 7.29, 2.4], [5.25, 1.05, 2.24], [1.72, 5.06, 8.05], [3.67, 9.54, 5.57], [3.04, 0.24, 8.18], [3.38, 0.39, 0.78], [9.91, 3.54, 8.82], [2.14, 7.37, 6.72], [1.49, 2.17, 4.46], [0.94, 1.03, 6.65], [2.46, 4.48, 5.65], [1.59, 4.29, 0.2], [7.31, 7.0, 0.24], [1.62, 8.89, 0.34], [5.61, 0.99, 7.26], [7.65, 1.3, 2.98], [6.36, 3.17, 2.5], [8.12, 4.8, 7.22], [8.53, 1.55, 8.15], [2.66, 7.05, 9.23], [6.67, 6.46, 6.26], [1.17, 4.69, 2.75]], "Si": [[2.78, 6.35, 7.84], [1.83, 3.64, 1.6]]}}, "density": {"method": "The volume that VASP's r²SCAN+rVV10 gave after the learned potential's quench.", "known_error": "It was 4% from the measured density (root mean square) in 45 oxide glasses and dense films.", "g_per_cm3": 2.8}, "thermal_conductivity": {"method": "Calculated by the harmonic theory of Allen and Feldman, in r²SCAN+rVV10 without spin, by our plane-wave PAW DFT code. That relaxed the cell's atoms again at its volume, to 0.003 eV/Å, and found its force constants by perturbation theory, at 500 eV and Γ. They were interpolated to 4×4×4 wavevectors, with the long-ranged forces of the Born charges. A mode's diffusivity sums its couplings to the others by the heat flux, and we gave that sum's delta function a Gaussian's standard deviation of 1.6 meV, which is four spacings of the lower half of the modes. The modes have Bose–Einstein statistics, and the structure is frozen at every temperature. Anharmonicity, the long free paths of sound waves, any electrons' heat and a film's interfaces are left out.", "known_error": "It usually reads low, and it failed its check on films. For about 55 bulk oxide glasses at room temperature, it gave a median 0.8 of the measured value, and 0.65 to 1.1 for eight in ten. About a quarter of those were measured as diffusivities, which we multiplied by our own heat capacities. For 19 oxide and nitride films the median was 0.8 too, but that range was 0.5 to 1.6, and it predicted the changes between one laboratory's films no better than assuming none. In–Zn and In–Ga–Zn oxides read 0.45 to 0.75, and no oxide of Hf or Zr could be checked. Other temperatures are nearly unchecked, and the cold values can be much lower still, as Si₃N₄'s was at 100 K.", "at_300_k_w_per_m_k": 1.29, "along_x_y_and_z_at_300_k_w_per_m_k": [1.35, 1.27, 1.25], "by_temperature_w_per_m_k": {"100 K": 0.521, "150 K": 0.805, "200 K": 1.02, "250 K": 1.17, "300 K": 1.29, "400 K": 1.44, "500 K": 1.53, "600 K": 1.58}}, "dielectric_response": {"method": "Perturbation theory in r²SCAN+rVV10 by our DFT code, on a shifted 2×2×2 mesh, with the ions' part from the harmonic modes at Γ. One soft mode can dominate that part in a cell.", "known_error": "These weren't themselves checked against measurements. In 356 oxide cells both constants were a median 2% above those of a method in VASP, whose static constant erred by about 25% against measured oxides. That one was 1.6 to 1.8 times too high for five of nine films with much La or Zr, and only 0.4 to 0.6 of the four highest measured constants, those of Nb₂O₅, SrTa₂O₆, LaLuO₃ and a bismuth borate.", "electronic_dielectric_constant": 2.62, "static_dielectric_constant": 7.2, "mean_born_charges_e": {"Al": 2.7, "B": 2.3, "Li": 1.07, "O": -1.77, "Si": 3.17}}, "run_times": ["r²SCAN+rVV10 relaxation, perturbation theory with a field and Allen–Feldman sums in our DFT code (98 atoms): 311 s on 16 vCPUs (AMD EPYC)."]}